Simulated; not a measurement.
{"formula": "Mg2InTaO6", "space_group": "R3", "property": "surface energy and band edges", "of": {"face": "(1 1 -2 0)", "terminations": ["O, with 2 O at 0.34 Å beneath it as cut", "2 O, with O at 0.18 Å beneath it as cut"]}, "method": {"name": "r²SCAN on a slab, with HSE06 for the band edges that are marked so", "program": "dft", "known_error": "In our tests on ten faces, ionisation energies were on average 0.4 eV off in HSE06 and 0.8 in r²SCAN, and up to 1.1 and 1.7 too low (MgO), and seven faces' affinities 0.3 and 0.4 eV off on average, and up to 0.9 and 1.2; the surface energy is untested."}, "notes": ["The band edges are the crystal's own, and leave out the face's states in the gap, which either side may hold.", "The slab's two sides differ, so its energy and stress are their means, and any pair of numbers is in the order of the terminations.", "The slab is bare and stoichiometric. A learned potential (PET-OMat) chose its cut and starting positions, from which r²SCAN relaxed it, with its middle held. A reconstruction may have been missed.", "The values leave out spin–orbit coupling.", "The remaining notes are on the crystal's structure and ground state.", "In a wide-gap oxide of Ti, V, Nb, Ta, Mo or W, the gap in r²SCAN is typically 0 to 15% below the measured edge of absorption, by our tests."], "caution": "Some of these results are doubtful; see the notes after them.", "structure": {"cell": {"a": 5.241, "c": 14.131}, "sites": [["Mg", "3a", 0, 0, 0], ["Mg", "3a", 0, 0, 0.5003], ["In", "3a", 0, 0, 0.2135], ["Ta", "3a", 0, 0, 0.7071], ["O", "9b", 0.009, 0.7143, 0.6087], ["O", "9b", 0.0275, 0.3421, 0.7699]], "relaxed_in": "r²SCAN", "starting_structure": "a calculated one, made by putting other elements into a structure from the Materials Project or the Crystallography Open Database and relaxing it with the learned potential PET-OMat", "slab": {"atoms": 60, "thickness_A": 15.7, "surface_cell": {"a": 5.6, "b": 7.67, "gamma": 84.8}}}, "values": {"mean_surface_energy_J_per_m2": 1.58, "ionisation_energy_eV": [7.26, 7.66], "electron_affinity_eV": [2.8, 3.19], "ionisation_energy_hse06_eV": [7.98, 8.35], "electron_affinity_hse06_eV": [2.45, 2.83], "filled_surface_states_above_valence_top_eV": 0.82, "empty_surface_states_below_conduction_bottom_eV": 0.43, "mean_tensile_surface_stress_averaged_over_directions_N_per_m": 1.0, "outer_atoms_move_out_from_slab_middle_A": [{"O": -0.17}, {"O": -0.13}]}, "ground_state": {"method": "r²SCAN", "program": "dft", "energy_above_hull_meV_per_atom": 21, "magnetic_order": "none"}, "notes_on_the_results": {"notes": ["Relaxing forms new Mg–O bonds of 1.99 Å in place of severed ones.", "It moves Mg atoms by up to 1.0 Å, so the values are of a face that has rearranged, and may no longer end as it was cut.", "The cut breaks 9.4 Mg–O (2.01 to 2.21 Å), 4.7 In–O (2.09 to 2.27 Å) and 4.7 Ta–O (1.94 to 2.06 Å) bonds per nm², for the two new faces together."]}, "run_times": {"this_property": ["The learned potential PET-OMat, first guess at the structure, which DFT may not use (10 atoms): 10 s on 4 vCPUs (AMD EPYC).", "The learned potential PET-OMat, screening and relaxations of candidate slabs, 6 runs (at most 128 atoms): from 86 s (1 face) to 8.8 min (14 faces) on 16 vCPUs, summing to 20 min.", "r²SCAN single point, 19 runs: from 14 s (40 atoms, 12 k-points, cell with vacuum) to 5.6 min (90 atoms, 55 k-points, cell with vacuum) on 16 vCPUs, summing to 25 min.", "r²SCAN single point, 8 runs: from 6 s (10 atoms, 108 k-points) to 25 s (20 atoms, 63 k-points) on 4 vCPUs (AMD EPYC), summing to 89 s.", "r²SCAN relaxation in a fixed cell, 2 runs (9 k-points, cell with vacuum, 6 steps): 23 s (40 atoms) and 32 s (60 atoms) on 16 vCPUs (AMD EPYC).", "r²SCAN single point with band energies (60 atoms, 12 k-points, bands at 29 k-points, cell with vacuum): 57 s on 16 vCPUs (AMD EPYC).", "r²SCAN single point with band energies (10 atoms, 4×4×4 k-mesh, bands at 1 k-point): 5 s on 4 vCPUs (AMD EPYC).", "HSE06 single point with band energies (10 atoms, 4×4×4 k-mesh, bands at 3 k-points): 16 s on 16 vCPUs (AMD EPYC).", "HSE06 single point (40 atoms, 6 k-points, cell with vacuum): 70 s on 16 vCPUs (Intel Xeon).", "Together these used 13 vCPU-hours.", "These runs were for 7 cuts of its faces together."]}}